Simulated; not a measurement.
{"formula": "Zr3P", "space_group": "Pnma", "property": "relaxed structure and formation energy", "method": {"name": "r²SCAN", "program": "dft", "known_error": "On compounds other than oxides and halides in our tests, it missed measured formation enthalpies by 0.06 eV per atom and volumes by 1.6% on average. Its competing phases and elements may have used any of our builds. Put on one zero, their energies agreed within 0.13 meV per atom in nine of ten, but about one magnetic run in fifty ended in another state."}, "notes": ["A learned potential took the relaxation's first steps, and DFT finished it. No distortion of lower symmetry was looked for, except any that an order of spins or orbitals brings, so the crystal may be unstable against one.", "The hull is built from a list of measured and predicted phases of these elements, in the same method. Most of those were relaxed by a learned potential and then loosely by DFT, which in a few left the potential's cell as it was.", "In our tests the cohesive energies of 22 transition metals missed by 0.4 eV per atom on average, and a compound carries its elements' errors in proportion.", "The states at the Fermi level are averaged over about 0.1 eV.", "A label such as Zr1 counts that element's sites, in the structure's order.", "The formation energy is relative to ω-Zr (lower in r²SCAN than its usual form) and black P (measured enthalpies usually start from red P or else from white P, which lies higher)."], "values": {"formation_energy_eV_per_atom": -0.925, "energy_above_hull_meV_per_atom": 19, "cohesive_energy_eV_per_atom": 6.04, "band_gap_eV": 0.0, "states_at_fermi_level_per_eV_per_atom": 0.81, "unenhanced_sommerfeld_coefficient_mJ_per_K2_per_mol_of_atoms": 1.91, "density_g_per_cm3": 6.35, "volume_Å3_per_atom": 19.93, "magnetic_order": "none", "dimensions_of_bonding": 3, "is_polar": false, "nearest_neighbours_Å": {"Zr–P": 2.69}, "neighbours": {"Zr1": "3 P (2 at 2.76 and 1 at 3.10 Å, the nearest two 135° apart) and 12 Zr at 3.15 to 3.72 Å", "Zr2": "3 P (2 at 2.69 and 1 at 2.81 Å) and 11 Zr at 3.00 to 3.66 Å", "P": "9 Zr at 2.69 to 3.10 Å"}, "lowest_mixture_of_other_formulas": [{"formula": "Zr2P", "space_group": "Pnnm", "share_of_atoms": 0.75, "formation_energy_eV_per_atom": -1.193, "structure_is_by_analogy": true}, {"formula": "Zr", "share_of_atoms": 0.25}], "energy_above_that_mixture_meV_per_atom": -30}, "structure": {"cell": {"a": 6.858, "b": 8.368, "c": 5.556}, "sites": [["Zr", "4c", 0.0247, 0.25, 0.1205], ["Zr", "8d", 0.1885, 0.0444, 0.6342], ["P", "4c", 0.3894, 0.25, 0.9119]], "relaxed_in": "r²SCAN", "before_relaxation": {"source": "a calculated one from the Alexandria database", "space_group": "Pnma", "cell": {"a": 6.881, "b": 8.38, "c": 5.548}, "sites": [["Zr", "4c", 0.0236, 0.25, 0.1178], ["Zr", "8d", 0.1879, 0.0446, 0.6355], ["P", "4c", 0.3895, 0.25, 0.9131]]}}, "notes_on_the_results": {"notes": ["Through its 3 P, Zr1 shares edges with 2 Zr, and corners with 20 Zr (Zr–P–Zr 67 to 143°). Through its 3 P, Zr2 shares edges with 3 Zr, and corners with 18 Zr (Zr–P–Zr 66 to 138°).", "The crystal lies 19 meV per atom above another structure of this formula, one from the Materials Project in space group P4_2/n. That structure has a formation energy of −0.944 eV per atom and 19.7 Å³ per atom, and is listed with 32 atoms in its primitive cell. On its own mesh of k-points, that structure's gap is zero in r²SCAN. The Materials Project or the COD lists a sample in that space group.", "No lower state came from starting with parallel or opposed spins."]}, "run_times": {"relaxation_and_ground_state": ["The learned potential PET-MAD, first guess at the structure, which DFT may not use (16 atoms): 19 s on 4 vCPUs (AMD EPYC).", "r²SCAN single point, 2 runs (16 atoms): 22 s (120 k-points, light settings) and 36 s (36 k-points, spin-polarised) on 4 vCPUs (Intel Xeon).", "r²SCAN single point, 16 runs (16 atoms): from 7 s to 24 s (both of those: 120 k-points, spin-polarised, light settings) on 16 vCPUs, summing to 3.7 min.", "r²SCAN relaxation (16 atoms, 120 k-points, 6 steps): 11 s on 16 vCPUs (Intel Xeon).", "r²SCAN single point with band energies (16 atoms, 144 k-points, bands at 145 k-points): 16 s on 16 vCPUs (Intel Xeon).", "Together these used 71 vCPU-minutes."]}}